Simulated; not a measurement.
{"formula": "Zr8ON2", "space_group": "C2/m", "property": "optical response and colour of a metal", "method": {"name": "r²SCAN", "program": "dft", "known_error": "In our tests on 21 metals, its reflectance near 633 nm missed the measured one by 4 percentage points in the median, but by 19 to 28 in copper, TiN and AuAl₂, and in an earlier test by 38 in VN."}, "notes": ["The spectrum is that of independent particles, without local fields or spin–orbit coupling. The free electrons' damping isn't calculated, but taken as 0.1 eV. The transitions between bands are smeared by 0.1 eV, and their lifetimes, which would smooth peaks and dips, are left out.", "A reflectance is a flat surface's at normal incidence, and the colour is that of its mirror reflection in daylight. They and ε are means over polarisations. The film is free-standing and has that mean ε, and the sunlight is AM1.5G. The sphere is far smaller than the wavelength, and a value for a range is a mean over photon energy.", "The lowest plasmon is taken as the first energy at which ε₁ rises through zero with an ε₂ under 2, or under 5 if that zero is sharp. The strongest peak of energy loss can lie far higher. Over 8 eV ε₁ often grazes zero, so the plasmon can be many eV wide, and another zero could have counted. Its energy hasn't been tested against measurement."], "structure": {"cell": {"a": 10.286, "b": 7.688, "c": 4.88, "beta": 91.27}, "sites": [["Zr", "4i", 0.1741, 0, 0.7341], ["Zr", "4i", 0.3904, 0, 0.2469], ["Zr", "8j", 0.1058, 0.2143, 0.2387], ["O", "2a", 0, 0, 0], ["N", "4i", 0.3858, 0, 0.7399]], "relaxed_in": "r²SCAN", "starting_structure": "a calculated one from the Alexandria database"}, "values": {"unscreened_plasma_energy_of_free_electrons_eV": 2.46, "least_unscreened_plasma_energy_over_polarisations_eV": 2.3, "polarisation_of_plasmon_and_onset": "in the direction in which the crystal conducts best", "lowest_plasmon_eV": 16.5, "interband_onset_eV": null, "reflectance_percent": {"450 nm": 50, "550 nm": 51, "633 nm": 51, "650 nm": 50}, "permittivity_at_633_nm": {"ε1": 3.4, "ε2": 20}, "interband_ε2": {"0.5 eV": 51, "0.75 eV": 44, "1 eV": 32, "1.25 eV": 27, "1.5 eV": 23, "2 eV": 20, "3 eV": 13, "5 eV": 7.8}, "colour_CIELAB": {"L*": 77, "a*": 0, "b*": 1, "C*": 1}, "sunlight_absorbed_by_an_opaque_piece_percent": 46, "daylight_through_a_10_nm_film_percent": 24, "width_of_hyperbolic_range_eV": 0.0, "absorption_of_a_small_sphere_in_water_um2_per_um3": {"400 to 700 nm": 15, "700 to 1350 nm": 5.6}, "mean_interband_ε2_from_800_to_2500_nm": 34}, "ground_state": {"method": "r²SCAN", "program": "dft", "energy_above_hull_meV_per_atom": 10, "magnetic_order": "none"}, "notes_on_the_results": {"notes": ["The free electrons' plasma energy is 2.46 eV (2.6 at 35° from c, 2.4 along b and 2.3 at 36° from a). The plasmon is given for light polarised in the direction in which the crystal conducts best. That polarisation's ε₁ first rises through zero at 0.53 eV, but with an ε₂ of 52 that is too damped to count as a plasmon. The lowest zero that is sharp, or has little loss, is the plasmon at 16.50 eV.", "For light polarised in the direction in which the crystal conducts best, the ε₂ of the transitions between bands is already over 1 at 0.3 eV, the lowest energy that is looked at, so no onset is given. A clear window, in which it stays under 1 just above the plasmon, is looked for only where the plasmon lies under 5 eV.", "At 633 nm, depending on the polarisation, the reflectance runs from 49 to 52%, a contrast of 2 points by the unrounded values.", "The absorption of a small sphere of it in water has no strong, clear peak between 0.5 and 5 eV, but rises to 56 μm² per μm³ by 5 eV. The sphere's plasmon needs ε₁ near −3.5 and a small ε₂.", "From 2.96 eV to 5.57 eV, ε₁ is negative for one polarisation and positive for another, and that is the widest of several such stretches. But to count as hyperbolic it has to be larger in size than ε₂ in both, and no such range is 0.05 eV wide. Within that stretch it comes nearest at 5.22 eV, where ε is −1.0 + 7.7i nearly perpendicular to the ab plane and 1.1 + 7.8i at 6° from a."]}, "run_times": {"this_property": ["r²SCAN single point with independent-particle optics (11 atoms, 288 k-points, 97 empty bands): 19 min on 16 vCPUs (AMD EPYC)."]}}